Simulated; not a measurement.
{"formula": "C10H11NO2S", "space_group": "P-1", "property": "relaxed structure and formation energy", "method": {"name": "r²SCAN+rVV10", "program": "dft", "known_error": "On molecular and organic crystals with hydrogen in our tests, none with a Hubbard U, it put 14 formation energies 0.1 eV per atom below their measured enthalpies, and made volumes 5% too small, on average. Its competing phases and elements may have used any of our builds. Put on one zero, their energies agreed within 0.13 meV per atom in nine of ten, but about one magnetic run in fifty ended in another state."}, "notes": ["The hull is built from a list of measured and predicted phases of these elements, in the same method. Most of those were relaxed by a learned potential and then loosely by DFT, which in a few left the potential's cell as it was.", "The formation energy leaves out zero-point energy, which matters with so much hydrogen, and in our tests those of compounds rich in N–H bonds lay 0.06 to 0.19 eV per atom below their measured enthalpies.", "The cohesive energy is relative to free atoms, and not to free molecules.", "An organic compound can lie far above the hull and still keep, since its bonds change only over high barriers.", "The groups are judged by their atoms' distances, and leave out bonds to metals.", "A label such as C1 counts that element's sites, in the structure's order.", "The formation energy is relative to graphite, H₂ molecules, O₂ molecules, N₂ molecules and orthorhombic S₈.", "Our list of phases has no other structure of this formula, so none was compared.", "In a crystal of molecules, the gap in r²SCAN+rVV10 was typically 35 to 45% narrower than by G₀W₀ in our tests."], "structure": {"cell": {"a": 5.477, "b": 7.733, "c": 11.869, "alpha": 98.2, "beta": 102.45, "gamma": 99.01}, "sites": [["C", "2i", 0.005, 0.2467, 0.4905], ["C", "2i", 0.0414, 0.841, 0.6336], ["C", "2i", 0.1088, 0.4295, 0.7234], ["C", "2i", 0.1216, 0.6915, 0.3275], ["C", "2i", 0.1729, 0.7805, 0.4419], ["C", "2i", 0.2351, 0.3649, 0.5426], ["C", "2i", 0.2718, 0.1748, 0.0632], ["C", "2i", 0.2918, 0.9643, 0.6904], ["C", "2i", 0.2896, 0.4568, 0.6567], ["C", "2i", 0.3295, 0.6332, 0.9139], ["H", "2i", -0.0024, 0.4649, 0.8785], ["H", "2i", 0.1532, 0.1467, 0.1235], ["H", "2i", 0.1768, 0.2366, 0.9937], ["H", "2i", 0.2613, 0.7137, 0.2763], ["H", "2i", 0.2999, 0.0122, 0.7822], ["H", "2i", 0.3103, 0.0788, 0.6461], ["H", "2i", 0.3543, 0.8706, 0.479], ["H", "2i", 0.328, 0.0542, 0.0263], ["H", "2i", 0.3727, 0.3837, 0.4901], ["H", "2i", 0.4528, 0.8989, 0.6841], ["H", "2i", 0.469, 0.5485, 0.6927], ["O", "2i", 0.1226, 0.1872, 0.3119], ["O", "2i", 0.4934, 0.2987, 0.1355], ["N", "2i", 0.138, 0.5115, 0.8394], ["S", "2i", 0.3333, 0.6916, 0.0556]], "relaxed_in": "r²SCAN+rVV10", "before_relaxation": {"source": "a measured one from the Crystallography Open Database", "space_group": "P-1", "cell": {"a": 5.606, "b": 7.91, "c": 11.962, "alpha": 99.22, "beta": 101.52, "gamma": 100.21}, "sites": [["C", "2i", 0.0101, 0.2494, 0.4928], ["C", "2i", 0.0347, 0.8395, 0.6313], ["C", "2i", 0.113, 0.4287, 0.7248], ["C", "2i", 0.114, 0.6882, 0.3267], ["C", "2i", 0.1651, 0.7755, 0.4406], ["C", "2i", 0.2369, 0.3644, 0.5447], ["C", "2i", 0.2754, 0.1782, 0.0633], ["C", "2i", 0.2808, 0.9604, 0.6892], ["C", "2i", 0.2898, 0.4544, 0.6589], ["C", "2i", 0.331, 0.631, 0.9155], ["H", "2i", 0.0201, 0.474, 0.8725], ["H", "2i", 0.1568, 0.1516, 0.1103], ["H", "2i", 0.1993, 0.2272, 0.9993], ["H", "2i", 0.2342, 0.7077, 0.2828], ["H", "2i", 0.2839, 0.0043, 0.7702], ["H", "2i", 0.3048, 0.0581, 0.6499], ["H", "2i", 0.3202, 0.8529, 0.4738], ["H", "2i", 0.3235, 0.0716, 0.0325], ["H", "2i", 0.358, 0.3817, 0.5011], ["H", "2i", 0.4133, 0.8974, 0.6853], ["H", "2i", 0.4444, 0.5326, 0.6918], ["O", "2i", 0.1275, 0.1862, 0.3162], ["O", "2i", 0.4942, 0.3041, 0.1344], ["N", "2i", 0.1441, 0.5094, 0.8422], ["S", "2i", 0.3318, 0.6933, 0.0555]]}}, "values": {"formation_energy_eV_per_atom": -0.188, "energy_above_hull_meV_per_atom": 191, "cohesive_energy_eV_per_atom": 4.84, "band_gap_eV": 2.69, "gap_is_direct": false, "least_direct_gap_eV": 2.83, "density_g_per_cm3": 1.46, "volume_Å3_per_atom": 9.53, "magnetic_order": "none", "covalent_groups_of_non_metals_per_formula_unit": {"C10H11NO2S": 1}, "dimensions_of_bonding": 0, "is_polar": false, "nearest_neighbours_Å": {"H–N": 1.02, "C–H": 1.08, "C–O": 1.23, "C–N": 1.35, "C–C": 1.38, "C–S": 1.67}, "neighbours": {"C1": "3 C (2 at 1.40 and 1 at 1.48 Å)", "C2": "1 O at 1.23 Å and 2 C at 1.48 and 1.50 Å", "C3": "1 N at 1.40 Å and 2 C at 1.40 Å", "C4, C5, C6 and C9": "1 H at 1.08 Å and 2 C at 1.38 to 1.40 Å (C–C–C 119 to 122°)", "C7": "3 H at 1.09 Å and 1 O at 1.44 Å", "C8": "3 H at 1.09 Å and 1 C at 1.50 Å", "C10": "1 O at 1.32 Å, 1 N at 1.35 Å (O–C–N 114°) and 1 S at 1.67 Å", "H1": "1 N at 1.02 Å, facing 1 S at 2.36 Å (N–H···S 170°)", "H2, H3, H4, H5, H6, H7, H8, H9, H10 and H11": "1 C at 1.08 to 1.09 Å", "O1": "1 C at 1.23 Å", "O2": "2 C at 1.32 and 1.44 Å (119° apart)", "N": "1 H at 1.02 Å and 2 C at 1.35 and 1.40 Å (C–N–C 131°)", "S": "1 C at 1.67 Å"}, "lowest_mixture_of_other_formulas": [{"formula": "C", "share_of_atoms": 0.37}, {"formula": "H2O", "space_group": "R-3", "share_of_atoms": 0.24, "formation_energy_eV_per_atom": -1.067, "structure_is_from": "the Materials Project"}, {"formula": "(NH4)2S", "space_group": "Fm-3m", "share_of_atoms": 0.165, "formation_energy_eV_per_atom": -0.377, "structure_is_from": "OQMD"}, {"formula": "CH4", "space_group": "I-43m", "share_of_atoms": 0.15, "formation_energy_eV_per_atom": -0.258, "structure_is_from": "the Materials Project"}, {"formula": "(NH4)2S5", "space_group": "P2_1/c", "share_of_atoms": 0.075, "formation_energy_eV_per_atom": -0.3, "structure_is_from": "the Materials Project"}], "energy_above_that_mixture_meV_per_atom": 191}, "measured": ["Measured at 223 K: a = 5.606 Å, b = 7.910 Å, c = 11.962 Å, α = 99.22°, β = 101.52° and γ = 100.21° (Ho et al., CrystEngComm, 2005; COD 7216127). The relaxed volume is 4.8% smaller. In the measured cell, the relaxed fractional coordinates put every atom but H within 0.07 Å of its measured place, and every H within 0.23 Å. A measured place of H is often rough, above all where it was found with X-rays, which hardly see H and put it too near the atom that it is bonded to."], "notes_on_the_results": {"notes": ["DFT reaches this structure both by itself and after a learned potential has taken the relaxation's first steps. No distortion of lower symmetry was looked for, except any that an order of spins or orbitals brings, so the crystal may be unstable against one.", "The strongest bonds, judged by their lengths, form separate C₁₀H₁₁O₂NS groups, and the shortest contact between those is H–H at 2.05 Å. Between atoms other than H it is C–O at 3.22 Å.", "No moments survive from a start with parallel spins.", "The band gap is indirect, from the zone-boundary point k = (0, 0.5, −0.5) to the zone-boundary point k = (0.5, 0, 0). The least direct gap lies at a point near k = (−0.48, 0.22, 0.61). Here k is in the reciprocal axes of the conventional cell."]}, "run_times": {"relaxation_and_ground_state": ["The learned potential PET-MAD, first guess at the structure, which DFT may not use (50 atoms): 39 s on 4 vCPUs (AMD EPYC).", "r²SCAN+rVV10 single point, 2 runs (50 atoms, 24 k-points, spin-polarised): 16 s each on 16 vCPUs (Intel Xeon).", "r²SCAN+rVV10 relaxation, 4 runs (50 atoms): from 19 s (24 k-points, 2 steps) to 63 s (24 k-points, 16 steps) on 16 vCPUs (Intel Xeon), summing to 2.3 min.", "r²SCAN+rVV10 single point with band energies, 3 runs (50 atoms, 24 k-points): from 15 s (bands at 15 k-points) to 28 s (bands at 109 k-points) on 16 vCPUs (Intel Xeon), summing to 70 s.", "Together these used 67 vCPU-minutes."]}}